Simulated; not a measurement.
{"formula": "Cs3Ca2CdBr9", "space_group": "P-3m1", "property": "band gap", "method": {"name": "HSE06, without phonons or spin–orbit coupling, but for the values that name the coupling", "program": "dft"}, "notes": ["HSE06's band edges were sought on its k-mesh, at points where the ground state's bands lie at or near their edges, and where its own levels pointed to a narrower gap. So a place that symmetry doesn't fix is usually taken from those bands, and is only rough.", "Coordinates of k are in the reciprocal axes of the conventional cell."], "structure": {"cell": {"a": 7.921, "c": 9.703}, "sites": [["Cs", "1a", 0, 0, 0], ["Cs", "2d", "1/3", "2/3", 0.3347], ["Ca", "2d", "1/3", "2/3", 0.8295], ["Cd", "1b", 0, 0, 0.5], ["Br", "3e", 0.5, 0, 0], ["Br", "6i", 0.1636, 0.8364, 0.663]], "relaxed_in": "r²SCAN+rVV10", "starting_structure": "a calculated one from the Alexandria database"}, "values": {"band_gap_eV": 4.58, "gap_type": "indirect", "valence_top_at": "A", "conduction_bottom_at": "Γ", "least_direct_gap_eV": 4.74, "least_direct_gap_at": "near k = (0, 0, 0.07)", "band_gap_with_spin_orbit_eV": 4.48}, "ground_state": {"method": "r²SCAN+rVV10", "program": "dft", "energy_above_hull_meV_per_atom": 9, "band_gap_eV": 3.96, "magnetic_order": "none"}, "notes_on_the_results": {"notes": ["The gap with spin–orbit coupling is HSE06's, less the 0.10 eV that the coupling takes from the gap in r²SCAN on this structure."], "on_the_method": {"known_error": "In our tests on ten ionic halides to which it gave 4 to 6 eV, HSE06 was 1.1 to 2.6 eV narrower than the measured band gap."}}, "run_times": {"this_property": ["HSE06 single point with band energies (15 atoms, 18 k-points, bands at 4 k-points): 18 s on 16 vCPUs (AMD EPYC).", "r²SCAN single point, 2 runs (15 atoms): 10 s (18 k-points) and 36 s (100 k-points) on 4 vCPUs (Intel Xeon).", "r²SCAN single point with band energies, 2 runs (15 atoms, 18 k-points): 11 s (bands at 32 k-points) and 12 s (bands at 44 k-points) on 16 vCPUs (Intel Xeon).", "r²SCAN single point with band energies (15 atoms, 18 k-points, bands at 6 k-points): 21 s on 4 vCPUs (Intel Xeon).", "r²SCAN+SOC single point with band energies (15 atoms, 18 k-points, with a search for the band edges over many further k-points): 16 s on 16 vCPUs (Intel Xeon).", "Together these used 20 vCPU-minutes.", "Of these, the runs added for a study of the band edges with spin–orbit coupling (methods run: r²SCAN, r²SCAN+SOC) used 15 vCPU-minutes.", "A calculation may also rest on runs that weren't added for it."]}}